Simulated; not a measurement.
{"property": "binding of a point defect to a dislocation", "host": "InP", "host_structure": "zinc-blende", "dislocation": "perfect 60° dislocation", "burgers_vector": "1/2⟨110⟩, 4.18 Å long", "line": "⟨110⟩", "glide_plane": "{111}", "core": "In core", "form": "glide set, with a 5/7 ring and a single period (rings as seen along the line)", "defect": "Be in place of In", "series": ["Substitutes for In, and its vacancy, at the perfect 60° dislocation (In core) in InP, by defect", "Be in place of In at the dislocations of InP, by dislocation"], "definition": "The defect's energy in the perfect crystal less that at its best place found at the core, each over the same cell without it, so that a positive value means attraction. The defect is defined by the atoms added and removed, and may take any shape. The main value has the Fermi level at the middle of each method's own gap, and on each side the charge that HSE06 makes stable there, among those found. The cores' own bands keep their filling.", "cell": "A periodic cell of 576 atoms, 16.7 Å long along the line, has two straight dislocations of opposite sign. Each lies 20 Å from the nearest other, and the cell was strained to cancel its mean stress, except along the line. They were begun undissociated, and the cell is too small for widely split partials. The two cores are chemically unlike, and can carry opposite charges, which shifts each one's electrostatic potential. One dislocation takes the defect.", "method": "Plane-wave PAW DFT in our DFT code, at 0 K, with no vibrations or spin–orbit coupling. Every run has a cutoff of 330 eV (the middle of its fade, and below the program's default for many elements) and Gaussian smearing of 0.01 eV. r²SCAN relaxed the structures, at its own lattice. The values in HSE06 and a dielectric-dependent r²SCAN hybrid (10.3% exact exchange, which is 1/ε∞ in r²SCAN) are single points on those. Each supercell's energy follows our DFT code's search for lower electronic states, magnetic ones included. The reference is a perfect supercell of 576 atoms with the same length along the line. Forces are under 0.02 eV/Å, at the k-point (¼, ¼, ¼). Charged cells have Kumagai and Oba's correction, with r²SCAN's static permittivity (a mean of 12.7), and the two cells are aligned by the potential at the atoms farthest from the cores. A charge counts only where our own test finds its carriers bound to the defect, and not spread through the cell or along a core. A carrier that only a hybrid's own relaxation would trap is missed.", "search": "At the core the learned potential PET-MAD made 56 relaxations, from unlike sites and from random leaps. At each charge of the main search another learned potential relaxed 36 starts. DFT relaxed 18 structures: the lowest of those and some sites picked for their strain or bonding, and at other charges its own lowest and some with a bond opened. The perfect crystal was searched likewise, with 3 in DFT.", "known_errors": "This kind of calculation missed its small check against measurements. In Si, r²SCAN binds neutral O 44% and neutral B 90% more strongly than measured, and neutral Au 53% more weakly, though measurements average over sites. A weaker check of sites, mostly against images of nitride alloys, passed with 9 of 10: in eight cases in GaN, AlN and diamond (four from one experiment) r²SCAN puts the solute on the observed side of the core, as its size alone would, and in GaN it picks the dislocation that gathers more Al, but not the one that gathers more Mg. Binding energies in other hosts, and the charge levels, are unchecked. In 15 repeats, a cell with 1.8 times the atoms changed r²SCAN's binding by 0.025 eV (3%) on average, and by up to 0.08 eV (20%) for a charged dopant in GaAs. In 5, a longer line changed it by 0.016 eV (1%) on average. In 29 random cases, two searches from different seeds, one twice as wide and neither with exchanges of atoms, gave main values within 0.05 eV in 25. For a vacancy and an interstitial in SiC they differed by 0.6 and 0.7 eV (19 and 66%). In 6 cases the energy at some charge differed by over 0.1 eV, so the other charges and the levels are less sure. On 67 bindings in 14 semiconductors, r²SCAN in VASP differed by 0.024 eV (2%) on average, and at most by 0.18 eV (43%), for Cu in InP. That leaves out five in which VASP ended in another spin state, and those in which it gave no value. In 58 tests of r²SCAN, PBEsol and RPBE on small cells, these settings gave forces within 0.5% of those at 600 eV with the default cores.", "doubts": ["A charged defect's binding here includes the electrostatic potential of a charged line, which depends on the distance to the other core, and in a real crystal on its screening."], "charge": {"at_the_core": -1, "in_the_perfect_crystal": -1}, "binding_energy_eV": {"r²SCAN": 0.5, "HSE06": 0.56, "dielectric-dependent r²SCAN hybrid": 0.53}, "agreement": "All find attraction. They span 0.06 eV, or 11% of their mean size.", "by_charge": {"+3": {"r²SCAN at the core": "leaves holes in a band", "r²SCAN in the perfect crystal": "not calculated"}, "+1": {"r²SCAN at the core": "3 P at 2.10–2.19 Å, 0.0 μB", "r²SCAN in the perfect crystal": "leaves holes in a band"}, "0": {"r²SCAN at the core": "3 P at 2.11–2.17 Å, 1.0 μB, and metastable, as freeing carriers to a band gains 0.18 eV", "r²SCAN in the perfect crystal": "leaves holes in a band"}, "−1": {"r²SCAN at the core": "4 P at 2.18–2.25 Å, 0.0 μB", "r²SCAN in the perfect crystal": "4 P at 2.26 Å, 0.0 μB", "binding_eV": {"r²SCAN": 0.5, "HSE06": 0.56}}}, "charge_levels": {"about": "Transitions between the charges that count, in eV above the perfect crystal's valence edge, so with no shallow, hydrogen-like ones. HSE06 has only the charges that r²SCAN makes stable in or near its gap, at the core or in the crystal. The core's are given only within the window in which the clean core stays neutral, as judged by the clean array's bands and by opening or forming a bond to trap two carriers, with like trials of one.", "r²SCAN": {"crystal's_gap": 1.03, "in_the_perfect_crystal": "none found", "window": [0.22, 0.89], "at_the_core": {"+1/−1": 0.28}, "binding_eV_with_the_Fermi_level_at_the_window's_ends": [0.61, 0.5]}, "HSE06": {"crystal's_gap": 1.36, "in_the_perfect_crystal": "none found", "window": [0.24, 1.2], "at_the_core": {"+1/−1": 0.53}, "binding_eV_with_the_Fermi_level_at_the_window's_ends": [1.14, 0.56]}}, "by_place": {"about": "r²SCAN's binding at each unlike place that it relaxed, with the charge −1 there and in the perfect crystal.", "columns": ["x from the core's middle (Å)", "y", "the clean site's volume (% over the crystal's)", "nearest atoms", "binding (eV)"], "rows": [[-1.6, 4.3, -5.5, "4 P at 2.18–2.25 Å", 0.5], [2.0, 4.3, -5.2, "4 P at 2.18–2.27 Å", 0.39], [2.8, 1.0, 2.7, "3 P + 1 In at 2.15–2.53 Å", 0.29], [-0.2, 1.3, 22.7, "2 P + 1 In at 2.08–2.48 Å", 0.25], [-9.7, -9.6, 0.0, "4 P at 2.25–2.27 Å", -0.01, "between the dislocations"], [3.1, 1.0, 2.7, "3 P at 2.13–2.20 Å", -0.35]]}, "structures_in_r²SCAN": {"about": "Of the main states. Atoms are given in Å from the guest, with z along the line, and at the core y normal to {111}. The crystal's nearest neighbours are 2.56 Å apart. A Löwdin charge depends on its basis, and suits only a comparison of the two places.", "clean_core": {"period_ang": 4.18, "in_8.35_ang_of_line": {"rings_of_3_4_5_or_7_atoms": {"5": 2, "7": 6}, "atoms_without_their_four_usual_neighbours": {"In bonded to 1 In and 2 P": 2, "In bonded to 1 In and 3 P": 2}}, "shortest_and_longest_bonds_ang": {"In–P": [2.48, 2.73], "In–In": [2.75, 2.75]}, "least_and_greatest_bond_angle_deg": [92, 144]}, "at_the_core": {"ang_from_the_core's_middle": 4.6, "side": "the extra half-plane's (compressed)", "clean_site's_Voronoi_volume_percent_over_the_crystal's": -5.5, "clean_site's_neighbours": {"P": 4}, "electron's_potential_energy_at_the_clean_site_over_the_far_atoms'_eV": -0.03, "nearest_atoms": "4 P at 2.18–2.25 Å", "ang_off_its_site": 0.1, "host_atoms_that_moved_over_0.3_bonds": 0, "Lowdin_charge_e": 1.39, "moment_added_to_the_cell_muB": 0.0, "charge_correction_eV": 0.05, "atoms": ["Be 0.00 0.00 0.00", "P -1.97 -0.91 0.18", "P -0.04 2.19 0.01", "P 1.07 -0.77 1.78", "P 1.04 -0.65 -1.88", "In 1.45 -3.03 -1.21", "In -3.35 -0.20 -1.84", "In 3.47 0.00 1.82", "In -1.80 -3.45 0.47", "In 2.26 3.23 -0.14", "In -1.19 3.20 -2.00", "In -1.20 3.22 2.02", "In 0.03 -0.03 4.01", "In -3.37 -0.20 2.19", "In 3.45 0.01 -2.25", "In 0.05 -0.04 -4.13", "In 1.48 -3.07 2.77"]}, "in_the_perfect_crystal": {"nearest_atoms": "4 P at 2.26 Å", "ang_off_its_site": 0.0, "host_atoms_that_moved_over_0.3_bonds": 0, "Lowdin_charge_e": 1.37, "moment_added_to_the_cell_muB": 0.0, "charge_correction_eV": 0.05, "atoms": ["Be 0.00 0.00 0.00", "P -2.13 -0.75 0.00", "P 0.00 2.26 0.00", "P 1.07 -0.75 -1.85", "P 1.06 -0.75 1.85", "In -3.52 -0.01 -2.01", "In -1.16 3.33 -2.01", "In -3.52 -0.02 2.02", "In -1.16 3.33 2.02", "In -2.36 -3.30 0.00", "In 1.18 -3.30 -2.05", "In 2.33 3.33 0.00", "In 1.18 -3.30 2.05", "In 3.51 -0.01 -2.05", "In 3.51 -0.01 2.05", "In 0.03 -0.02 -4.07", "In 0.03 -0.02 4.07"]}}, "run_times": ["r²SCAN relaxation of the host alone in the dipole's cell, with a search for lower electronic states, in our DFT code (576 atoms): 53 s on one H200.", "a search of a defect's sites and shapes, with the learned potential PET-MAD, 2 runs (576 atoms): 134 to 481 s each on 16 vCPUs (AMD EPYC, Intel Xeon).", "r²SCAN relaxation of the defect in the dipole's cell, with a search for lower electronic states, in our DFT code, 18 runs (576 atoms): 49 to 427 s each on one H100.", "relaxations with a learned potential, and not DFT, 7 runs (576 atoms): 4 to 14 s each on one shared H100.", "r²SCAN relaxation of the host after the guest has left, in the dipole's cell, with a search for lower electronic states, in our DFT code, 4 runs (576 atoms): 57 to 87 s each on one H100.", "HSE06 single point of the defect in the dipole's cell, with a search for lower electronic states, in our DFT code, 2 runs (576 atoms): 122 to 123 s each on one H100.", "HSE06 single point of the host alone in the dipole's cell, with a search for lower electronic states, in our DFT code (576 atoms): 116 s on one H100.", "r²SCAN relaxation of carriers that the clean core traps, in the dipole's cell, with a search for lower electronic states, in our DFT code, 6 runs (576 atoms): 145 to 476 s each on one H100.", "HSE06 single point of carriers that the clean core traps, in the dipole's cell, with a search for lower electronic states, in our DFT code, 3 runs (576 atoms): 125 to 128 s each on one H100.", "dielectric-dependent r²SCAN hybrid single point of the defect in the dipole's cell, with a search for lower electronic states, in our DFT code (576 atoms): 161 s on one H100.", "dielectric-dependent r²SCAN hybrid single point of the host alone in the dipole's cell, with a search for lower electronic states, in our DFT code (576 atoms): 153 s on one H100.", "r²SCAN relaxation of the host alone in the perfect supercell, with a search for lower electronic states, in our DFT code (576 atoms): 46 s on one H100.", "r²SCAN relaxation of the defect in the perfect supercell, with a search for lower electronic states, in our DFT code, 3 runs (576 atoms): 55 to 106 s each on one H200.", "HSE06 single point of the defect in the perfect supercell, with a search for lower electronic states, in our DFT code (576 atoms): 114 s on one H200.", "HSE06 single point of the host alone in the perfect supercell, with a search for lower electronic states, in our DFT code (576 atoms): 111 s on one H200.", "dielectric-dependent r²SCAN hybrid single point of the defect in the perfect supercell, with a search for lower electronic states, in our DFT code (576 atoms): 148 s on one H200.", "dielectric-dependent r²SCAN hybrid single point of the host alone in the perfect supercell, with a search for lower electronic states, in our DFT code (576 atoms): 148 s on one H200."]}